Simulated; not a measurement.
{"formula": "PdPt", "space_group": "R-3m", "property": "band gap", "method": {"name": "HSE06, without phonons or spin–orbit coupling", "program": "dft", "known_error": "In our tests HSE06 closed several narrow gaps, of up to 0.3 eV, and an optical one of 0.75 eV. A zero can also be false where the real crystal has a lower symmetry."}, "structure": {"cell": {"a": 2.763, "c": 13.669}, "sites": [["Pd", "3a", 0, 0, 0], ["Pt", "3b", 0, 0, 0.5]], "relaxed_in": "r²SCAN", "starting_structure": "a calculated one from the Materials Project"}, "values": {"band_gap_eV": 0.0, "band_gap_with_spin_orbit_eV": null}, "ground_state": {"method": "r²SCAN", "program": "dft", "energy_above_hull_meV_per_atom": 0, "band_gap_eV": 0.0, "band_gap_with_spin_orbit_eV": 0.0, "magnetic_order": "none"}, "notes_on_the_results": {"notes": ["HSE06 with spin–orbit coupling wasn't run, since so plain a metal would have no gap with it either."]}, "run_times": {"this_property": ["HSE06 single point with band energies (2 atoms, 500 k-points, bands at 5 k-points): 24 s on 16 vCPUs (AMD EPYC)."]}}